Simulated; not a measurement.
{"formula": "PtSi4P4", "space_group": "P1", "property": "electric field gradients and quadrupole couplings", "method": {"name": "r²SCAN", "program": "dft", "known_error": "In our tests on 74 crystals, 83 quadrupole couplings of various elements lay typically 10% from the measured ones, and within 25% four times in five, though small ones can be far off."}, "notes": ["The gradients are for atoms at rest. Vzz is the tensor's principal value of largest size. A site's number counts its element's sites in the structure's order.", "Spin–orbit coupling is left out, which can move the gradients at and beside Pt. In our tests it moved some heavy elements' by next to nothing, and Bi's in Bi₂Se₃ by over half."], "caution": "The crystal's structure or ground state is in some doubt; see the notes after the results.", "values": {"sites": {"Pt": {"Vzz_1e21_V_per_m2": null}, "Si1": {"Vzz_1e21_V_per_m2": 1.34, "asymmetry": 0.66}, "Si2": {"Vzz_1e21_V_per_m2": -4.66, "asymmetry": 0.47}, "Si3": {"Vzz_1e21_V_per_m2": -4.05, "asymmetry": 0.23}, "Si4": {"Vzz_1e21_V_per_m2": -3.89, "asymmetry": 0.26}, "P1": {"Vzz_1e21_V_per_m2": -1.96, "asymmetry": 0.79, "Vzz_axis": "at 79° to its shortest bond (to Si)"}, "P2": {"Vzz_1e21_V_per_m2": -5.41, "asymmetry": 0.29, "Vzz_axis": "at 70° to its shortest bond (to Si)"}, "P3": {"Vzz_1e21_V_per_m2": 3.42, "asymmetry": 0.24, "Vzz_axis": "at 13° to its shortest bond (to Si)"}, "P4": {"Vzz_1e21_V_per_m2": 1.81, "asymmetry": 0.26, "Vzz_axis": "at 17° to its shortest bond (to Si)"}}}, "structure": {"cell": {"a": 5.107, "b": 5.941, "c": 6.143, "alpha": 88.74, "beta": 72.29, "gamma": 66.12}, "sites": [["Pt", "1a", 0, 0, 0], ["Si", "1a", 0.2835, 0.3733, 0.386], ["Si", "1a", 0.4351, 0.6349, 0.8304], ["Si", "1a", 0.7073, 0.7799, 0.205], ["Si", "1a", 0.893, 0.0128, 0.6519], ["P", "1a", 0.2026, 0.0402, 0.3008], ["P", "1a", 0.4146, 0.2989, 0.7029], ["P", "1a", 0.6495, 0.4325, 0.0975], ["P", "1a", 0.8164, 0.687, 0.5401]], "relaxed_in": "r²SCAN", "starting_structure": "a calculated one from the Alexandria database"}, "ground_state": {"method": "r²SCAN", "program": "dft", "energy_above_hull_meV_per_atom": 79, "magnetic_order": "none"}, "notes_on_the_results": {"notes": ["In 10²¹ V/m², Vzz comes out as −10.8 (asymmetry 0.55) at Pt. That isn't given as a value, since it's what is left of large parts that cancel, on which our codes have disagreed.", "By Löwdin's projections, P1's p orbital along the axis of Vzz holds 1.32 electrons, and the two across it 1.16 each on average; P2's p orbital along the axis of Vzz holds 1.48 electrons, and the two across it 1.12 each on average; P3's p orbital along the axis of Vzz holds 1.11 electrons, and the two across it 1.25 each on average. These counts move charge from anions to cations, so they compare only between sites with like neighbours, and to about 0.03 electron. In our tests such counts followed large changes of a gradient, but not always those of about 10%.", "The remaining notes are on the crystal's structure and ground state.", "In r²SCAN, a gap as narrow as this crystal's is often half the real one, or less."]}, "run_times": {"this_property": ["r²SCAN single point with electric field gradients (9 atoms, 270 k-points): 9 s on 16 vCPUs (AMD EPYC).", "r²SCAN single point (9 atoms, 270 k-points): 13 s on 16 vCPUs (AMD EPYC).", "Together these used 5.9 vCPU-minutes."]}}